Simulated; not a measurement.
{"formula": "In2VF6", "space_group": "P2_1/c", "property": "relaxed structure and formation energy", "method": {"name": "r²SCAN+U (U = 1 eV on V)", "program": "dft", "known_error": "On oxides and halides with a U in our tests, it missed measured formation enthalpies by 0.03 eV per atom and volumes by 1% on average. Its competing phases and elements may have used any of our builds. Put on one zero, their energies agreed within 0.13 meV per atom in nine of ten, but about one magnetic run in fifty ended in another state."}, "notes": ["The hull is built from a list of measured and predicted phases of these elements, in the same method. Most of those were relaxed by a learned potential and then loosely by DFT, which in a few left the potential's cell as it was.", "The energies of the metals with a U, and of O₂, F₂ and Cl₂, each have a shift that is fitted to measured formation enthalpies.", "In our tests on fluorides of Cr and Co, the method favoured the metal's higher valence by about 0.2 eV per metal atom, which bears on the energy above the hull.", "A label such as F1 counts that element's sites, in the structure's order.", "The formation energy is relative to tetragonal In, V's fitted energy and F₂'s fitted energy.", "A non-collinear magnetic order, of which none was calculated, may be lower.", "Its gap is called direct or indirect in the zone of the magnetic cell, which is twice as large as the crystal's primitive cell and folds its bands.", "In our tests on five chlorides and bromides, the gap in r²SCAN with a U was up to 1.5 eV too narrow. We have tested no fluoride, whose gap may be several eV too narrow.", "r²SCAN+U can choose the wrong magnetic order, or give one to a crystal that really has none."], "caution": "Some of these results are doubtful; see the notes after them.", "values": {"formation_energy_eV_per_atom": -2.583, "energy_above_hull_meV_per_atom": 95, "band_gap_eV": 0.45, "gap_is_direct": false, "least_direct_gap_eV": 0.48, "density_g_per_cm3": 4.26, "volume_Å3_per_atom": 17.08, "magnetic_order": "antiferromagnetic", "kind_of_order_is_decided_in_this_method": true, "net_moment_μB_per_formula_unit": 0.0, "dimensions_of_bonding": 3, "is_polar": false, "nearest_neighbours_Å": {"V–F": 1.91, "In–F": 2.24}, "neighbours": {"In": "4 F (1 at 2.24, 2 at 2.25 and 1 at 2.47 Å) and 1 In at 3.02 Å [InF₄, all to one side, with angles of 67 to 122°]", "V": "6 F (4 at 1.91 and 2 at 2.00 Å) [VF₆ octahedron, angles 83 to 97°]", "F1": "1 V at 1.91 Å and 1 In at 2.24 Å (V–F–In 110°)", "F2": "1 V at 1.91 Å and 1 In at 2.25 Å (V–F–In 135°)", "F3": "1 V at 2.00 Å and 2 In at 2.25 and 2.47 Å"}, "shortest_distances_of_other_pairs_Å": {"In–V": 3.41}, "lowest_mixture_of_other_formulas": [{"formula": "InVF4", "space_group": "C2/c", "share_of_atoms": 0.667, "formation_energy_eV_per_atom": -2.761, "structure_is_from": "Alexandria"}, {"formula": "InF2", "space_group": "C2/c", "share_of_atoms": 0.333, "formation_energy_eV_per_atom": -2.512, "structure_is_from": "Alexandria"}], "energy_above_that_mixture_meV_per_atom": 95}, "structure": {"cell": {"a": 5.887, "b": 7.628, "c": 8.678, "beta": 127.94}, "sites": [["In", "4e", 0.2167, 0.0357, 0.7164], ["V", "2a", 0, 0, 0], ["F", "4e", 0.0546, 0.6392, 0.7038], ["F", "4e", 0.2526, 0.175, 0.1871], ["F", "4e", 0.3312, 0.5965, 0.5166]], "relaxed_in": "r²SCAN+U (U = 1 eV on V)", "before_relaxation": {"source": "a calculated one from the Alexandria database", "space_group": "P2_1/c", "cell": {"a": 5.919, "b": 7.645, "c": 9.011, "beta": 128.64}, "sites": [["In", "4e", 0.2095, 0.0341, 0.7174], ["V", "2a", 0, 0, 0], ["F", "4e", 0.062, 0.6462, 0.7007], ["F", "4e", 0.2724, 0.1718, 0.1887], ["F", "4e", 0.3309, 0.5993, 0.5139]]}}, "notes_on_the_results": {"notes": ["DFT reaches this structure both by itself and after a learned potential has taken the relaxation's first steps. No distortion of lower symmetry was looked for, except any that an order of spins or orbitals brings, so the crystal may be unstable against one.", "Through its 4 F, In shares edges with 1 In and 1 V, and corners with 2 V. Through its 6 F, V shares edges with 2 In, and corners with 4 In.", "Another structure of this formula, one built by analogy with a form of Tl₂VF₆, in space group I4/mmm, lies 92 meV per atom above the crystal.", "Occupations of the d shells' natural orbitals, out of 1 for each spin, with U = 1 eV on V: V, majority 0.99, 0.98, 0.24, 0.17, 0.13 and minority 0.20, 0.16, 0.10, 0.07, 0.06.", "The electrons with a U may settle in several states, and this is the lowest that a search found in this cell."]}, "run_times": {"relaxation_and_ground_state": ["The learned potential PET-OMat, first guess at the structure, which DFT may not use (18 atoms): 11 s on 4 vCPUs (AMD EPYC).", "r²SCAN+U single point, 5 runs (18 atoms): from 23 s (90 k-points, light settings) to 36 s (36 k-points, spin-polarised) on 4 vCPUs (AMD EPYC), summing to 2.5 min.", "r²SCAN+U single point, 17 runs (spin-polarised): from 15 s to 70 s (both of those: 18 atoms, 90 k-points, light settings) on 16 vCPUs (AMD EPYC), summing to 9.7 min.", "r²SCAN+U search for the lowest filling of the orbitals, 3 runs (spin-polarised, light settings): from 77 s (36 atoms, 6 k-points) to 4.4 min (18 atoms, 8 k-points) on 4 vCPUs (AMD EPYC), summing to 8.5 min.", "r²SCAN+U relaxation, 5 runs (spin-polarised): from 44 s (18 atoms, 48 k-points, 8 steps) to 69 s (18 atoms, 126 k-points, 8 steps) on 16 vCPUs (AMD EPYC), summing to 4.7 min.", "r²SCAN+U single point with band energies, 3 runs (36 atoms, 80 k-points, spin-polarised): from 96 s (bands at 37 k-points) to 2.1 min (bands at 65 k-points) on 16 vCPUs (AMD EPYC), summing to 5.4 min.", "Together these used 6.0 vCPU-hours."]}}